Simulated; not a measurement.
{"formula": "PtSnSi", "space_group": "R-3m", "property": "electron–phonon coupling and superconductivity", "method": {"name": "Harmonic phonons and their coupling to the electrons by linear response in r²SCAN, without spin–orbit coupling, and then the isotropic Eliashberg equations, with an assumed μ* of 0.13, the conventional value (arXiv:cond-mat/9604124), which we take at the phonons' root mean square energy", "program": "dft", "known_error": "In our tests on 39 superconductors it gave 0.3 to 5.5 times the measured transition temperature, and typically 1.3 times, on 20 its λ was typically 1.5 times the value inferred from experiment, and a few metals that hardly superconduct, or don't, got transitions of up to 12 K."}, "notes": ["The mesh of phonons stands for a supercell 13 Å wide. The electrons' smearing of 0.4 eV, with which the phonons were calculated, can hide a weak charge-density wave. For the sums over the Fermi surface, the phonons and their coupling were interpolated onto a much denser mesh.", "Spin–orbit coupling is left out, which may matter with Pt.", "Our own script gets the gap at 0 K, which is Δ and not 2Δ, from the isotropic transition by Mitrović's fit, the coherence length from that gap, and the penetration depth from λ and the plasma energy, as means over directions for a crystal without defects.", "The remaining notes are on the crystal's structure and ground state.", "r²SCAN puts grey tin, the reference for Sn, about 0.1 eV per atom too far below white tin, the metal (against the real difference in Mehl et al., arXiv:2010.07168). So a metal's formation energy can be about 0.1 eV too high for each Sn atom, as our fit to measured intermetallics also finds, with a wide scatter. That changes its energy above the hull only where elemental Sn is a competing phase."], "caution": "Some of these results are doubtful; see the notes after them.", "structure": {"cell": {"a": 3.932, "c": 26.638}, "sites": [["Pt", "6c", 0, 0, 0.1055], ["Sn", "6c", 0, 0, 0.377], ["Si", "6c", 0, 0, 0.1969]], "relaxed_in": "r²SCAN", "starting_structure": "a calculated one from the Alexandria database"}, "values": {"electron_phonon_coupling_lambda": 0.7, "lambda_by_the_element_that_moves": {"Pt": 0.33, "Sn": 0.28, "Si": 0.1}, "three_lowest_branches_share_of_lambda_percent": 49, "most_strongly_coupled_share_of_the_zone_that_gives_half_of_lambda_percent": 43, "superconducting_temperature_K": 2.4, "superconducting_temperature_at_other_mu_star_K": {"0.10": 3.3, "0.16": 1.7}, "superconducting_temperature_anisotropic_K": 2.4, "superconducting_temperature_by_mcmillans_formula_K": 2.8, "superconducting_temperature_by_allen_and_dynes_formula_K": 2.9, "superconducting_gap_meV": 0.38, "gap_spread_percent": 18, "london_penetration_depth_nm": 36, "coherence_length_nm": 340, "sommerfeld_coefficient_with_phonon_enhancement_mJ_per_K2_per_mol_of_formula_units": 4.2, "states_of_both_spins_at_fermi_level_per_eV_per_atom": 0.35, "plasma_energy_eV": 7.1, "root_mean_square_fermi_speed_1e6_m_per_s": 1.05, "coupling_weighted_logarithmic_mean_phonon_energy_meV": 8.9, "coupling_weighted_root_mean_square_phonon_energy_meV": 15, "lambda_times_mean_square_phonon_energy_meV2": 160, "phonon_energy_below_which_half_of_lambda_lies_meV": 8.0, "highest_phonon_energy_meV": 45}, "ground_state": {"method": "r²SCAN", "program": "dft", "energy_above_hull_meV_per_atom": 32, "magnetic_order": "none"}, "notes_on_the_results": {"notes": ["The anisotropic transition temperature is from equations that let the gap vary over the Fermi surface, and follow the density of states away from the Fermi level. At a quarter of that temperature, the middle 90% of the states at the Fermi level have gaps of 0.34 to 0.41 meV, a spread of 18% of their mean.", "With an eighth of the points on the mesh for the Fermi surface, λ comes out within 1%, and the transition within 0.1 K. The full mesh's density of states is within 3% of the converged one. The phonons' own mesh wasn't refined. At q = (0, 0, 1.5) and q = (0.5, 0, 0.5) in the reciprocal axes of the cell that is given, where a distortion would double the primitive cell, the phonons are merely interpolated, so an instability there could be missed."]}, "run_times": {"this_property": ["r²SCAN single point (6 atoms, 100 k-points): 5 s on 4 vCPUs (Intel Xeon).", "r²SCAN relaxation (6 atoms, 392 k-points, 5 steps): 15 s on 4 vCPUs (Intel Xeon).", "r²SCAN relaxation (6 atoms, 800 k-points, 5 steps): 9 s on 16 vCPUs (Intel Xeon).", "r²SCAN DFPT electron–phonon coupling with its ground state, Boltzmann resistivity and Eliashberg equations (6 atoms, 432 k-points, 16-point q-mesh, 8,192-point fine k- and q-mesh): 5.9 min on 60 vCPUs (Intel Xeon).", "Together these used 5.9 vCPU-hours."]}}